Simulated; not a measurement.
{"formula": "Bi2CuFeO6", "space_group": "R3", "property": "electronic permittivity and Born charges", "method": {"name": "HSE06 perturbation theory, with the ions held, on the structure from r²SCAN+U (U = 2.5 eV on Fe), in its magnetic order", "program": "dft", "known_error": "In our tests of HSE06 on 15 magnetic insulators, beside four in which it gave no value or didn't finish, the electronic permittivity was typically 6% from the measured one, and no crystal's mean error was much over 10%, except in two compounds of Eu, whose values were 20 and 51% too high."}, "notes": ["The indices and the reflectance, at normal incidence, hold well below the gap and above the vibrations, and the polarisability is by Clausius and Mossotti's relation. A single permittivity is a mean over directions, and the single index and the reflectance follow from the mean electronic permittivity. The principal indices are listed lowest first, and the birefringence is their spread.", "Tensors have x along a and y in the plane of a and b, and a Born tensor is that of the atom at its site's listed position, with a row for each direction of the field. An element's sites are numbered in the structure's order.", "The structure's stability wasn't tested in HSE06.", "The values leave out spin–orbit coupling.", "The remaining notes are on the crystal's structure and ground state.", "r²SCAN binds monovalent Cu in oxides too weakly against divalent Cu and the metal, by about 0.1 eV for each Cu atom in our test against measurement. So it makes Cu₂O unstable against CuO and Cu, though the real one is stable.", "r²SCAN+U can choose the wrong magnetic order, or give one to a crystal that really has none."], "caution": "Some of these results are doubtful; see the notes after them.", "values": {"electronic_permittivity": 9.28, "refractive_index": 3.05, "principal_refractive_indices": [2.965, 3.086, 3.086], "birefringence": 0.122, "reflectance_below_the_gap": 0.256, "electronic_polarisability_Å3_per_formula_unit": 21.2, "electronic_permittivity_tensor": [[9.53, 0, 0], [0, 9.53, 0], [0, 0, 8.79]], "born_charges_e": [{"site": "Bi1", "mean": 4.68, "tensor": [[5.2, 0.19, 0], [-0.19, 5.2, 0], [0, 0, 3.65]]}, {"site": "Bi2", "mean": 4.82, "tensor": [[4.68, 0.05, 0], [-0.05, 4.68, 0], [0, 0, 5.11]]}, {"site": "Cu", "mean": 3.03, "tensor": [[3.08, 0.33, 0], [-0.33, 3.08, 0], [0, 0, 2.92]]}, {"site": "Fe", "mean": 4.93, "tensor": [[5.08, -0.21, 0], [0.21, 5.08, 0], [0, 0, 4.64]]}, {"site": "O1", "mean": -2.86, "tensor": [[-2.64, -0.26, 0.47], [0, -3.31, -0.11], [0.78, -0.55, -2.64]]}, {"site": "O2", "mean": -2.96, "tensor": [[-3.48, 0.39, -0.26], [0.38, -2.6, 0.78], [-0.15, 0.54, -2.8]]}]}, "structure": {"cell": {"a": 5.531, "c": 13.688}, "sites": [["Bi", "3a", 0, 0, 0], ["Bi", "3a", 0, 0, 0.4978], ["Cu", "3a", 0, 0, 0.7181], ["Fe", "3a", 0, 0, 0.222], ["O", "9b", 0.1104, 0.3519, 0.7897], ["O", "9b", 0.1132, 0.7639, 0.29]], "relaxed_in": "r²SCAN+U (U = 2.5 eV on Fe)", "starting_structure": "a calculated one, made by putting other elements into a structure from the Materials Project or the Crystallography Open Database and relaxing it with the learned potential PET-OMat"}, "ground_state": {"method": "r²SCAN+U", "program": "dft", "energy_above_hull_meV_per_atom": 40, "magnetic_order": "ferrimagnetic"}, "notes_on_the_results": {"notes": ["Where the gap without exact exchange is narrow or closed, as it is here, HSE06's electronic permittivity can be far off. In our test on PbS, as HSE06 relaxed it, it was 24% too low.", "The remaining notes are on the crystal's structure and ground state.", "The crystal has moments on Cu, which has no U, and in our tests on such compounds the gap in r²SCAN+U was typically a third of HSE06's."]}, "run_times": {"this_property": ["HSE06 single point (10 atoms, 4×4×4 k-mesh, spin-polarised): 18 s on 16 vCPUs (AMD EPYC).", "HSE06 DFPT permittivity and Born charges with their ground state (10 atoms, 4×4×4 k-mesh, further k-points of its own for the field's response, spin-polarised): 4.5 min on 16 vCPUs (AMD EPYC).", "Together these used 78 vCPU-minutes."]}}